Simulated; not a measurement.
{"defect": "Hf in place of Zn", "place": "1.5 Å into the amorphous InGaZn₄O₇ from interface 1, amorphous InGaZn₄O₇ under amorphous HfO₂", "stack": "amorphous HfO₂ on amorphous InGaZn₄O₇", "series": ["Hf on the Zn site of amorphous InGaZn₄O₇ in a stack of amorphous HfO₂ on amorphous InGaZn₄O₇, by its depth at interface 1, amorphous InGaZn₄O₇ under amorphous HfO₂"], "model": "The clean cell has 263 atoms and is 11.0 × 11.0 Å in the plane. It repeats 14 Å of amorphous InGaZn₄O₇ and 12 Å of amorphous HfO₂, with no vacuum. The periodic stack has 14 Å of amorphous InGaZn₄O₇ and 12 Å of amorphous HfO₂, with two abrupt interfaces and no hydrogen. Both glasses were melted and quenched together, with walls to keep their cations from mixing, on the learned potential NEP89, and then annealed on the learned potential PET-MAD, while a restraint kept the layers from polarising along the normal. This one was chosen from 10 that r²SCAN relaxed, by their energies, gaps, built-in fields and odd coordinations. r²SCAN aged it by keeping whichever of 560 local disturbances lowered it, and relaxed its atoms and its period at a fixed area. It is one model of many possible local structures.", "method": "Plane-wave PAW DFT in our DFT code, with waves that fade out about a cutoff of 510 eV and end at 561, the one k-point (¼, ¼, ¼) and 0.01 eV of Gaussian smearing. The meta-GGA r²SCAN and the screened hybrid HSE06 each relaxed all the atoms, at a fixed lattice. The learned potential PET-MAD, which knows no charge, relaxed 44 starts near this site and proposed 12 forms. Rough neutral single points, and then the relaxed states' orbitals, suggested which charges could be stable with the Fermi level between about 0.0 and 4.1 eV on HSE06's scale below. No charge past ±4 was tried, nor past ±2 in a cell that differs from the clean one only by an O atom or an added H. r²SCAN relaxed the likeliest forms, and some that were built by rule, with the charge +2, +1 or 0. In each charge that it held, it also relaxed any new form among the lowest two that another learned potential found from those forms and 32 or more distortions. That search had two rounds, whose starts and forms are counted together, repeats included. The second had more and other distortions, and handed up to twice as many forms to r²SCAN. HSE06 relaxed the lowest of them and further starts, with the charge +2 or +1. Each charge's lowest state was then solved again, in every functional, with a free spin and a search for lower electronic states. A charge counts only if it stays at the defect. Its periodic images are removed by this study's own solution of Komsa and Pasquarello's model, with a Gaussian charge and a fitted dipole between layers of calculated permittivity, lined up at the far atoms. As a check, HSE06 relaxed each state again in a cell of twice the area, without that search. A layer's band edges are calculated apart, in the same functional on a k-mesh, and lined up by the potential at its inner atoms. They are the bulk material's, and lack a thin layer's confinement, though a monolayer's are those of the lone sheet. A crystal's have r²SCAN's shift from spin–orbit coupling, which nothing else has, and a glass's lie in the tails of its bands. No energy has vibrations or temperature.", "known_errors": "Against 10 measured levels of dangling bonds at Si and SiC under SiO₂, HSE06 was 0.58 eV off on average (28% of the gap). That failed our check, as it did no better between like cases than predicting no change. On Si its +1/0 levels were on average 0.31 eV too low (28%), and its 0/−1 levels 0.13 eV too high (12%). On SiC those of a C adatom over a second-layer C, which may not be the measured centre, were 2.01 eV too high (62%). Against 46 measured levels of main-group defects in bulk crystals, placed in the middle of such stacks' channels, HSE06 gave a value for 43, and was 0.13 eV off on average (7% of the gap). That missed our marks, but beat predicting no change between like cases. Against 24 measured levels of transition metals placed likewise, HSE06 was 0.18 eV off on average (13% of the gap). That passed our check. Against 9 measured levels in insulators, which are less surely assigned, HSE06 gave a value for 7, and was 0.54 eV off on average (8% of the insulator's calculated gap), mostly too low. That missed our marks, but beat predicting no change between like cases. Against 36 measured valence offsets at insulators, HSE06 was 0.73 eV off on average (36% of their size), mostly too low. That missed our marks, but beat predicting no change between like cases. HSE06's isotropic hyperfine couplings were a median of 22% from 9 measured ones. That missed our marks, but beat predicting no change between like cases. A 4×4 k-mesh moved r²SCAN's formation energies of seven defects by up to 0.03 eV (about 1%) in a stack on Si that is 12 Å wide, and a Si vacancy's by 0.18 eV (about 5%) in one of 11 Å. The search for forms had one round unless the method says two, and it can miss a lower one, above all in a glass. After one round, a harder search put some charge over 0.1 eV lower in r²SCAN in 18 of 70 random defects, by 0.55 eV on average (19% of those formation energies) and up to 1.3. After two, a third round did so in 8 of 50 others, by 0.47 eV on average (23% of those formation energies) and up to 1.0. A state with fewer than two unpaired electrons had our DFT code's light search for lower electronic states, and its standard one lowered none of 180 such states. In 139 defects, VASP's r²SCAN levels on the same structures differed by 0.02 eV on average (0.8% of the first layer's HSE06 gap).", "notes": ["In HSE06's charge +2 the stack has rebonded well beyond the defect, and an atom over 5 Å away has moved by over 1 Å. Its energy and levels include that rearrangement.", "In HSE06's charge +2 the atoms that have moved or rebonded reach nearly or right across the cell, so that form may need its own periodic images. ", "None of the other charges that were tried gave HSE06 a deep level in that range. This cell can't show a shallow level.", "In HSE06 the valence band of amorphous HfO₂ reaches into the gap of amorphous InGaZn₄O₇, to 0.30 eV, so a level or a Fermi level under that lies in that band."], "conventions": "Edges, levels and orbitals count from each functional's own valence edge of amorphous InGaZn₄O₇, where that layer comes nearest to the defect. A formation energy has the Fermi level there, and exchanges atoms with hcp Hf and hcp Zn. A solid element has its r²SCAN structure, a dense k-mesh, and no spin unless it's Cr, Mn, Fe, Co or Ni. A hybrid's energy for a metal is a doubtful zero, as the program often warned there of an unstable state, and its search lowered Co and Ni by 0.1 to 0.3 eV an atom. Atoms keep their numbers in the clean stack. The near atoms' places count from the defect's centre, with z across the layers. Each is at its periodic image nearest that, so a bond may cross the cell's edge. An IAO charge is an atom's charge in our DFT code's intrinsic atomic orbitals.", "the_site_in_the_clean_stack_in_HSE06": {"atoms": [{"atom": "Zn24", "bonds_angstrom": ["O 1.985", "O 1.996", "O 2.058", "O 2.188"], "bond_angles_degrees": [88.1, 95.1, 98.4, 110.1, 111.2, 149.3], "iao_charge": 1.5}]}, "band_edges_eV": {"HSE06": {"amorphous InGaZn₄O₇": {"valence": 0.0, "conduction": 2.47}, "amorphous HfO₂": {"valence": 0.3, "conduction": 5.85}}, "HISS": {"amorphous InGaZn₄O₇": {"valence": 0.0, "conduction": 3.4}, "amorphous HfO₂": {"valence": 0.34, "conduction": 6.7}}, "TASK": {"amorphous InGaZn₄O₇": {"valence": 0.0, "conduction": 2.25}, "amorphous HfO₂": {"valence": 0.11, "conduction": 5.43}}, "r²SCAN": {"amorphous InGaZn₄O₇": {"valence": 0.0, "conduction": 1.32}, "amorphous HfO₂": {"valence": 0.15, "conduction": 4.6}}}, "lowest held charges as the Fermi level rises through the gap of amorphous InGaZn₄O₇": {"HSE06": ["+2"], "HISS": ["+2"], "TASK": ["+2"], "r²SCAN": ["+2"]}, "charge_states": [{"charge": "+2", "formation_energy_eV": {"HSE06": -10.48, "HISS": -11.9, "r²SCAN": -8.8}, "in_HSE06": {"net_spin_moment_mu_B": 0, "atoms": [{"atom": "Hf264", "bonds_angstrom": {"O236": 2.047, "O84": 2.053, "O68": 2.054, "O129": 2.072, "O230": 2.144, "O78": 2.196}, "iao_charge": 1.5}, {"atom": "Zn28", "bonds_angstrom": {"O129": 1.902, "O92": 1.907, "O137": 1.959}, "bond_angles_degrees": [91.6, 110.1, 142.6], "iao_charge": 1.52, "iao_charge_in_the_clean_stack": 1.5}, {"atom": "O122", "bonds_angstrom": {"Ga9": 1.858, "Zn29": 2.008, "In20": 2.11}, "bond_angles_degrees": [101.1, 120.3, 130.7], "iao_charge": -1.0, "iao_charge_in_the_clean_stack": -1.01}, {"atom": "O230", "bonds_angstrom": {"Ga7": 1.867, "In21": 2.142, "Hf264": 2.144}, "bond_angles_degrees": [94.9, 102.4, 150.7], "iao_charge": -0.85, "iao_charge_in_the_clean_stack": -0.98}, {"atom": "Zn32", "bonds_angstrom": {"O190": 1.972, "O117": 1.984, "O81": 2.046, "O241": 2.059}, "bond_angles_degrees": [85.8, 88.2, 108.2, 117.3, 122.1, 135.5], "iao_charge": 1.51, "iao_charge_in_the_clean_stack": 1.52}, {"atom": "O92", "bonds_angstrom": {"Ga9": 1.884, "Zn28": 1.907, "In14": 2.106, "Zn59": 2.158}, "bond_angles_degrees": [93.8, 98.0, 98.6, 100.1, 110.6, 153.0], "iao_charge": -1.02, "iao_charge_in_the_clean_stack": -1.02}, {"atom": "Zn36", "bonds_angstrom": {"O97": 1.912, "O220": 1.964, "O68": 1.993, "O243": 1.995}, "bond_angles_degrees": [83.7, 92.8, 104.0, 114.3, 122.3, 130.8], "iao_charge": 1.49, "iao_charge_in_the_clean_stack": 1.49}, {"atom": "O190", "bonds_angstrom": {"Zn32": 1.972, "Zn53": 2.048, "In14": 2.205, "Hf174": 2.312}, "bond_angles_degrees": [92.7, 92.8, 94.2, 107.4, 116.9, 141.8], "iao_charge": -1.12, "iao_charge_in_the_clean_stack": -1.03}], "new_bonds_angstrom": {"Zn28–O92": 1.91, "Zn29–O122": 2.01, "Zn53–O190": 2.05, "Zn59–O92": 2.16, "O68–Hf264": 2.05, "O78–Hf264": 2.2, "O84–Hf264": 2.05, "O129–Hf264": 2.07, "O131–Hf175": 2.37, "O230–Hf264": 2.14, "O236–Hf264": 2.05}, "broken_bonds_angstrom": {"Zn28–O122": 2.36, "Zn28–O230": 2.61, "Zn32–O92": 3.29, "Zn36–O190": 3.0, "Zn53–O92": 3.29, "O131–Hf162": 2.99}, "largest_move_of_a_host_atom_angstrom": {"within 5 Å": 0.59, "beyond": 1.3}, "included_correction_for_periodic_images_eV": 0.14, "near_atoms_angstrom": {"Hf264": [0.0, 0.0, 0.0], "O236": [-0.42, -1.19, 1.61], "O84": [-1.15, -1.1, -1.3], "O68": [1.64, -1.01, -0.72], "O129": [1.03, 1.61, 0.8], "O230": [-0.15, 1.35, -1.66], "O78": [-1.74, 1.0, 0.89], "Ga7": [-1.39, 0.31, -2.6], "Zn26": [-0.68, 2.56, 1.51], "Zn28": [1.88, 2.59, -0.59], "Zn29": [3.11, -0.62, 0.75], "Hf145": [-2.2, -0.37, 2.46], "Zn35": [-0.78, -3.07, -1.17], "O201": [-3.2, -1.46, 0.66], "O122": [3.44, 0.82, -0.61], "O191": [2.6, 0.06, 2.5], "Zn34": [-3.21, 1.72, -0.41], "Zn36": [2.15, -2.93, -0.54], "In20": [2.9, -0.18, -2.39], "O220": [0.49, -3.81, 0.07], "O243": [2.5, -2.75, 1.42], "In21": [-0.51, 3.31, -2.45], "O137": [0.91, 4.26, -0.93], "O117": [1.75, 4.04, 1.99], "O92": [3.54, 3.39, -1.09], "O241": [4.1, 2.63, 1.67], "Ga9": [4.7, 2.14, -0.3], "O97": [3.49, -3.51, -1.77], "Hf174": [4.43, -3.37, 1.82], "Zn59": [4.08, 2.84, -3.1], "Zn32": [3.65, 4.62, 1.97], "In14": [2.84, 5.35, -1.42], "O190": [3.9, -5.16, 0.44], "O81": [4.34, -4.9, 3.19], "Zn53": [-5.13, 5.34, 0.18]}}, "higher_forms_without_the_electronic_search": {"r²SCAN": [{"eV_higher": 0.35, "net_spin_moment_mu_B": 0, "new_bonds_angstrom": {"O68–Hf264": 2.09, "O78–Hf264": 2.18, "O84–Hf264": 2.07, "O129–Hf264": 2.05, "O230–Hf264": 2.14, "O236–Hf264": 2.07}, "broken_bonds_angstrom": {"Ga3–O67": 2.66, "Zn28–O230": 2.67}}]}}], "to_add_to_HSE06's_formation_energies_eV": {"with Hf from amorphous HfO₂ that is in equilibrium with the element O": 10.39}, "charges_tried_and_not_held": {"HSE06": {"+1": "an electron lay in the stack's own empty states, wholly or in part"}, "r²SCAN": {"+1": "an electron lay in the stack's own empty states, wholly or in part", "0": "an electron lay in the stack's own empty states, wholly or in part"}}, "agreement_of_the_functionals": {"formation_energies_of_one_sign": "1 of 1"}, "run_times": ["r²SCAN relaxation in our DFT code, 10 runs (263 atoms): 108 to 1,443 s each on 16 vCPUs (AMD EPYC, Intel Xeon).", "search of the defect's forms with the learned potential PET-MAD, 2 runs (263 atoms): 144 to 186 s each on 16 vCPUs (Intel Xeon).", "r²SCAN single point with a search for lower states in our DFT code, 3 runs (263 atoms): 173 to 372 s each on 32 vCPUs (AMD EPYC, Intel Xeon).", "r²SCAN rough single points on the proposed forms in our DFT code, 2 runs (263 atoms): 201 to 1,026 s each on 16 vCPUs (Intel Xeon).", "relaxations with a learned potential, and not DFT, 2 runs (263 atoms): 15 to 16 s each on one shared H100.", "HSE06 relaxation in our DFT code, 2 runs (263 to 526 atoms): 42 to 44 s each on one H200.", "HSE06 single point with a search for lower states in our DFT code, 2 runs (263 atoms): 1,211 to 1,387 s each on 32 vCPUs (AMD EPYC).", "HSE06 relaxation in our DFT code, 2 runs (263 atoms): 442 to 2,192 s each on 32 vCPUs (AMD EPYC, Intel Xeon).", "HISS single point with a search for lower states in our DFT code, 2 runs (263 atoms): 1,617 to 2,043 s each on 32 vCPUs (AMD EPYC).", "TASK single point with a search for lower states in our DFT code, 2 runs (263 atoms): 174 to 415 s each on 32 vCPUs (AMD EPYC, Intel Xeon).", "HSE06 relaxation in our DFT code (526 atoms): 86 s on one H100."]}